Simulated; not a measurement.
{"formula": "FeNi2", "space_group": "Cmcm", "property": "orbital make-up of the electronic states", "method": {"name": "r²SCAN, with Löwdin's projections of the states", "program": "our DFT code", "known_error": "In our tests on 61 crystals, our DFT code and VASP agreed within 0.05 eV on a centre and 1 point on a share nine times in ten, but another choice of orbitals often changes a share by 10 to 60% of itself, and typically moves a centre by 0.1 eV, or by 0.3 for an early metal's d and 0.7 for a metal's p."}, "notes": ["Our DFT code projects the states on free atoms' orbitals, made orthogonal by Löwdin's method, and our own script averages over energy, so counts and shares are approximate.", "A shell's centre is the mean energy of the middle 80% of its filled states, over all its element's atoms, and its marks are the means around their 10% and 90% points. Its count includes its share of the bonds, so a formally empty shell has one too.", "Energies are from the Fermi level, and states are counted down to −12 eV. A shell may have gaps between its marks, so its centre is a mean and needn't be a level. Weight in a distant band can pull a mark far out, and the centre too.", "Densities of states are of both spins, and are converged to about 5%, except beside narrow peaks and in dips. Those at the Fermi level are averaged over about 0.1 eV, so beside a steep edge they take in its tail.", "The rest of the states lies in shells that aren't named, such as most elements' outer s, or in no orbital, as between the atoms. Most metals' empty p shells aren't projected on, so their neighbours' counts and shares take in part of that weight.", "The remaining notes are on the crystal's structure and ground state.", "r²SCAN puts the magnetic metals Cr, Fe and Co too low in energy beside many of their compounds, so one that has been made can seem unstable, most of all where that element is among its competing phases.", "r²SCAN can give a metal moments that are too large, or that the real one lacks, and can choose the wrong order."], "values": {"filled_shells": {"Fe 3d": {"electrons_per_atom": 6.7, "centre_eV": -2.92, "lower_mark_eV": -5.1, "upper_mark_eV": -0.8}, "Ni 3d": {"electrons_per_atom": 8.8, "centre_eV": -2.38, "lower_mark_eV": -4.3, "upper_mark_eV": -0.9}}, "states_at_the_fermi_level_per_eV_per_atom": 0.99, "mean_states_per_eV_per_atom_in_ranges_from_the_fermi_level": {"−1.5 to 0 eV": 1.55, "−0.3 to 0 eV": 0.91, "0 to 0.3 eV": 1.03, "0 to 1.5 eV": 0.76}, "shares_at_the_fermi_level_percent": {"Ni 3d": 63, "Fe 3d": 25, "the rest": 11}, "states_at_the_fermi_level_per_eV_per_atom_of_its_element": {"Fe 3d": 0.76, "Ni 3d": 0.94}}, "structure": {"cell": {"a": 2.469, "b": 13.217, "c": 4.047}, "sites": [["Fe", "4c", 0, 0.2142, 0.25], ["Ni", "4c", 0, 0.5519, 0.25], ["Ni", "4c", 0, 0.8879, 0.25]], "relaxed_in": "r²SCAN", "starting_structure": "a calculated one from the Alexandria database"}, "ground_state": {"method": "r²SCAN", "program": "our DFT code", "energy_above_hull_meV_per_atom": 137, "magnetic_order": "ferromagnetic"}, "notes_on_the_results": {"notes": ["Within 1.5 eV of the Fermi level the density of states, per eV and atom and averaged over about 0.1 eV, is highest (3.38) at −1.30 eV. Within 1.5 eV of the Fermi level it is lowest (0.60) at +1.35 eV.", "The remaining notes are on the crystal's structure and ground state.", "Another structure of this formula, one from Alexandria in space group I4_1/amd, lies 122 meV per atom below the crystal."]}, "run_times": {"this_property": ["Our DFT code, r²SCAN single point with density of states (6 atoms, 2,025 k-points, 11,664-point k-mesh for the density of states, spin-polarised): 44 s on 16 vCPUs (AMD EPYC)."]}}